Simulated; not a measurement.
{"formula": "MgAg6Ga5", "space_group": "C2/m", "property": "relaxed structure and formation energy", "method": {"name": "r²SCAN", "program": "dft", "known_error": "On alloys and other crystals with few anions or none in our tests, it missed measured formation enthalpies by 0.05 eV per atom and volumes by 1.5% on average. Its competing phases and elements may have used any of our builds. Put on one zero, their energies agreed within 0.13 meV per atom in nine of ten, but about one magnetic run in fifty ended in another state."}, "notes": ["A learned potential took the relaxation's first steps, and DFT finished it. No distortion of lower symmetry was looked for, except any that an order of spins or orbitals brings, so the crystal may be unstable against one.", "The hull is built from a list of measured and predicted phases of these elements, in the same method. Most of those were relaxed by a learned potential and then loosely by DFT, which in a few left the potential's cell as it was.", "In our tests the cohesive energies of 22 transition metals missed by 0.4 eV per atom on average, and a compound carries its elements' errors in proportion.", "The states at the Fermi level are averaged over about 0.1 eV.", "A label such as Ag1 counts that element's sites, in the structure's order.", "The formation energy is relative to hcp Mg, fcc Ag and α-Ga.", "Our list of phases has no other structure of this formula, so none was compared."], "structure": {"cell": {"a": 9.278, "b": 8.794, "c": 5.144, "beta": 101.73}, "sites": [["Mg", "2a", 0, 0, 0], ["Ag", "4i", 0.2478, 0, 0.7401], ["Ag", "8j", 0.25, 0.168, 0.2462], ["Ga", "2d", 0, 0.5, 0.5], ["Ga", "4g", 0, 0.3384, 0], ["Ga", "4h", 0, 0.1734, 0.5]], "relaxed_in": "r²SCAN", "before_relaxation": {"source": "a calculated one from the Alexandria database", "space_group": "C2/m", "cell": {"a": 9.299, "b": 8.679, "c": 5.417, "beta": 101.67}, "sites": [["Mg", "2a", 0, 0, 0], ["Ag", "4i", 0.2478, 0, 0.7469], ["Ag", "8j", 0.2495, 0.1675, 0.2489], ["Ga", "2d", 0, 0.5, 0.5], ["Ga", "4g", 0, 0.3398, 0], ["Ga", "4h", 0, 0.1689, 0.5]]}}, "values": {"formation_energy_eV_per_atom": 0.006, "energy_above_hull_meV_per_atom": 55, "cohesive_energy_eV_per_atom": 2.75, "band_gap_eV": 0.0, "states_at_fermi_level_per_eV_per_atom": 0.33, "unenhanced_sommerfeld_coefficient_mJ_per_K2_per_mol_of_atoms": 0.77, "density_g_per_cm3": 8.25, "volume_Å3_per_atom": 17.12, "magnetic_order": "none", "dimensions_of_bonding": 3, "is_polar": false, "nearest_neighbours_Å": {"Ag–Ga": 2.79, "Mg–Ag": 2.82}, "neighbours": {"Mg": "6 Ag (4 at 2.82 and 2 at 2.88 Å) and 6 Ga (2 at 2.98 and 4 at 2.99 Å) [cuboctahedron]", "Ag1": "5 Ga (4 at 2.83 and 1 at 2.86 Å), 1 Mg at 2.88 Å and 6 Ag (2 at 2.92, 2 at 2.94 and 2 at 2.99 Å) [cuboctahedron]", "Ag2": "5 Ga at 2.79 to 2.88 Å, 1 Mg at 2.82 Å and 6 Ag at 2.91 to 2.99 Å [cuboctahedron]", "Ga1": "6 Ag (4 at 2.83 and 2 at 2.86 Å) and 6 Ga (2 at 2.87 and 4 at 2.94 Å) [cuboctahedron]", "Ga2": "6 Ag (4 at 2.83 and 2 at 2.86 Å), 5 Ga (1 at 2.84, 2 at 2.94 and 2 at 2.95 Å) and 1 Mg at 2.98 Å [cuboctahedron]", "Ga3": "6 Ag (2 at 2.79, 2 at 2.83 and 2 at 2.88 Å), 4 Ga (1 at 2.87, 2 at 2.95 and 1 at 3.05 Å) and 2 Mg at 2.99 Å [cuboctahedron]"}, "lowest_mixture_of_other_formulas": [{"formula": "Ag3Ga", "space_group": "R3", "share_of_atoms": 0.667, "formation_energy_eV_per_atom": -0.014, "structure_is_by_analogy": true}, {"formula": "Mg2Ga5", "space_group": "I4/mmm", "share_of_atoms": 0.292, "formation_energy_eV_per_atom": -0.137, "structure_is_from": "the Materials Project"}, {"formula": "Ga", "share_of_atoms": 0.042}], "energy_above_that_mixture_meV_per_atom": 55}, "notes_on_the_results": {"notes": ["No lower state came from starting with parallel spins."]}, "run_times": {"relaxation_and_ground_state": ["The learned potential PET-MAD, first guess at the structure, which DFT may not use (12 atoms): 17 s on 4 vCPUs (AMD EPYC).", "r²SCAN single point, 2 runs (12 atoms): 14 s (180 k-points, light settings) and 16 s (48 k-points, spin-polarised) on 4 vCPUs (AMD EPYC).", "r²SCAN single point, 3 runs (12 atoms): from 9 s (180 k-points, spin-polarised, light settings) to 16 s (480 k-points) on 16 vCPUs (AMD EPYC), summing to 37 s.", "r²SCAN relaxation, 2 runs (12 atoms): 21 s (196 k-points, 8 steps) and 27 s (480 k-points, 6 steps) on 16 vCPUs (AMD EPYC).", "r²SCAN single point with band energies (12 atoms, 252 k-points, bands at 320 k-points): 20 s on 16 vCPUs (AMD EPYC).", "Together these used 31 vCPU-minutes."]}}